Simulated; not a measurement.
{"formula": "Tb3Fe5O12", "space_group": "Ia-3d", "property": "relaxed structure and ground state", "method": {"name": "LDA", "program": "our DFT code", "in_general": "The crystal is relaxed with density functional theory in our DFT code, a plane-wave PAW code, using LDA, the local density approximation, with spin. DFT starts from a learned potential's guess (PET-MAD or PET-OMat) where that lies near the starting structure, and from the starting structure too where the guess goes far. A few collinear magnetic orders are tried wherever a moment survives, and the relaxation keeps the starting symmetry unless such an order lowers it. All this is at 0 K, for perfectly ordered crystals, without zero-point energy, spin–orbit coupling, a Hubbard U or long-range dispersion forces.", "caveats": ["Holding 4f in the core can leave false steps in formation energy against La and Lu, which keep it in the valence. We haven't measured them in LDA. A frozen 4f shell overstates the lanthanides' contraction. In our r²SCAN tests against measured cells, insulators' volumes were typically 2% too large with Pr or Nd and 1 to 2% too small with Dy to Tm, against 0.5% too large with Y, La or Lu.", "The ground state's runs didn't search the filling of the open d or f shell, so a state of lower energy, perhaps with a gap, may have been missed.", "Its PAW files were made for PBE, and in tests two programs' LDA formation energies typically differed by 0.01 eV per atom, and by 0.02 in oxides.", "Our PAW files hold the 4f electrons of Tb in the core, as those of a trivalent ion, so its 4f moments and levels are left out unless a method treats that shell by name."]}, "notes": ["Tb is calculated as trivalent, with its 4f electrons held in the core, so their moment and levels are left out. Its PAW file is pslibrary's, regenerated by Quantum ESPRESSO 7.5's atomic code with an added f projector that was set by agreement with VASP.", "Holding 4f in the core can leave false steps in formation energy against La and Lu, which keep it in the valence. We haven't measured them in LDA. A frozen 4f shell overstates the lanthanides' contraction. In our r²SCAN tests against measured cells, insulators' volumes were typically 2% too large with Pr or Nd and 1 to 2% too small with Dy to Tm, against 0.5% too large with Y, La or Lu."], "caution": "Some of these results are doubtful; see the notes after them.", "structure": {"cell": {"a": 12.111}, "sites": [["Tb", "24c", 0.125, 0, 0.25], ["Fe", "16a", 0, 0, 0], ["Fe", "24d", 0.375, 0, 0.25], ["O", "96h", 0.0284, 0.0566, 0.649]], "relaxed_in": "LDA", "starting_structure": "a measured one from the Crystallography Open Database", "before_relaxation": {"space_group": "Ia-3d", "cell": {"a": 12.435}, "sites": [["Tb", "24c", 0.125, 0, 0.25], ["Fe", "16a", 0, 0, 0], ["Fe", "24d", 0.375, 0, 0.25], ["O", "96h", 0.0271, 0.0562, 0.6495]]}}, "values": {"volume_Å3_per_atom": 11.1, "density_g_per_cm3": 7.09, "formation_energy_eV_per_atom": -2.389, "band_gap_eV": 0.08, "least_direct_gap_eV": 0.11, "magnetic_order_without_4f_moments": "ferrimagnetic", "net_spin_moment_without_4f_moments_μB_per_formula_unit": 5.0, "largest_atomic_spin_moment_without_4f_moments_μB": 3.2}, "measured": ["Measured at an unlisted temperature: a = 12.435 Å (Izvestiya Akademii Nauk SSSR, Neorganicheskie Materialy 9, 809, 1973; COD 1525935). The relaxed volume is 7.6% smaller. In the measured cell, the relaxed fractional coordinates put every atom within 0.02 Å of its measured place."], "notes_on_the_results": {"notes": ["Relaxed Tb₃Fe₅O₁₂: space group Ia-3d, 80 atoms in the primitive cell, 11.10 Å³ per atom, 7.09 g/cm³", "Neighbours: Tb has 8 O (4 at 2.33 and 4 at 2.38 Å). Fe1 has 6 O at 1.96 Å [FeO₆ octahedron, angles 84 to 96°]. Fe2 has 4 O at 1.83 Å [FeO₄ tetrahedron, angles 100 to 114°]. O has 2 Fe at 1.83 and 1.96 Å (127° apart) and 2 Tb at 2.33 and 2.38 Å. The shortest Tb–Fe distance is 3.03 Å, Fe–Fe 3.39 Å and Tb–Tb 3.71 Å.", "Formation energy: −2.389 eV per atom, from hcp Tb (space group P6_3/mmc), hcp Fe (space group P6_3/mmc; LDA puts this form 160 meV per atom lower than bcc Fe) and O₂ molecules.", "Magnetism: ferrimagnetic, with a net moment of 5.00 μB per formula unit (μ₀M = 0.262 T). Spins are opposed in all of the Fe1–Fe2 pairs at 3.39 Å and in none of the Fe2–Fe2 pairs at 3.71 Å. The moments within atomic spheres, whose radii are about 0.4 of each atom's shortest bond and so grow with it, are Fe1 −3.20, Fe2 3.07, O 0.09 μB. Tb's 4f moment is left out, since its 4f electrons are held in the core.", "This is the lowest state found from 87 collinear starts. On one structure close to the final one, rougher runs with fewer k-points give the states these energies in meV per Fe, by the share of pairs that are opposed: this order (all of Fe1–Fe2 at 3.39 Å and none of Fe2–Fe2 at 3.71 Å), −220; 5/6 of Fe1–Fe2 at 3.39 Å and 1/4 of Fe2–Fe2 at 3.71 Å, −153; half of Fe1–Fe2 at 3.39 Å and none of Fe2–Fe2 at 3.71 Å, −110; parallel (1.6 to 3.1 μB on Fe), 0. With each relaxed and with the full k-points, this state lies 139 meV per Fe below parallel spins. The list leaves out further states, from −46 up.", "The Fe ions lie on a symmetry axis with their d level partly filled. Uniform strains that split it led to no clearly lower state, but no run started from a Jahn–Teller distortion that alternates from ion to ion. So LDA could have missed a gap that needs such a distortion, or an order of the orbitals or charges.", "Band gap (LDA): 0.08 eV, from the top of the valence bands at Γ in the majority spin to the bottom of the conduction bands at Γ in the other. The least direct gap within one spin is 0.11 eV, at Γ."]}, "run_times": {"this_calculation": ["The learned potential PET-OMat, first guess at the structure, which DFT may not use (80 atoms): 15 s on 4 vCPUs (AMD EPYC).", "Our DFT code, LDA single point, 93 runs (spin-polarised): from 19 s (80 atoms, 3×3×3 k-mesh, light settings) to 34 min (160 atoms, 16 k-points, light settings) on 16 vCPUs, summing to 6.0 h.", "Our DFT code, LDA single point (80 atoms, 3×3×3 k-mesh, light settings): 61 s on 4 vCPUs (Intel Xeon).", "Our DFT code, LDA single point (80 atoms, 3×3×3 k-mesh, spin-polarised, light settings): 3.8 min on 32 vCPUs (AMD EPYC).", "Our DFT code, LDA relaxation, 7 runs (80 atoms, 4×4×4 k-mesh, spin-polarised): from 4.5 min (6 steps) to 41 min (7 steps) on 16 vCPUs, summing to 84 min.", "Our DFT code, LDA single point with band energies, 3 runs (80 atoms, 5×5×5 k-mesh, spin-polarised): from 1.8 min (bands at 2 k-points) to 3.4 min (bands at 32 k-points) on 16 vCPUs (AMD EPYC), summing to 8.6 min.", "Together these used 122 vCPU-hours."]}}